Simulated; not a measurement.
{"series": "Zn0.67Mg0.33O with n Ca on cation sites, in a cell of 48 formula units, stress-free", "what_changes": "the number n", "about": "These values are gathered from the members' own records, and the series may have further members that aren't given here. A pair of members is compared in the methods that have both. The methods disagree on it if two put it in opposite orders, each by more than any stated margin, and it's otherwise too close to tell if one is within that margin. Signs are counted likewise. A percentage is null where the mean size is within the margin. Agreement between methods doesn't show that they're right.", "quantities": [{"quantity": "the rock salt phase's energy over the wurtzite phase's, in meV per formula unit", "methods_and_checks": ["DFT, from structures that the learned potential PET-MAD proposed. Each semilocal functional has its own relaxations, and any other method is a single point on those of r²SCAN+rVV10. Rock salt's cations are always quasi-random. The nearest checks against measurements follow, for r²SCAN+rVV10. The dopant's share past which rock salt is lower than wurtzite, against where it first appears in films: 33% off on 4 values (mark 25%). This missed our marks. It's 49% against 35 to 40% in AlScN, 37% against 58% in ZnMgO, and 19% against 30% in AlCrN."], "members": [{"member": "n = 0 (Zn32Mg16O48)", "r²SCAN+rVV10": 15.5, "r²SCAN": 65.0, "PBEsol": 72.9, "LDA": 50.8, "HSE06": 116.6}, {"member": "n = 2 (Zn30Mg16Ca2O48)", "r²SCAN+rVV10": -0.2, "r²SCAN": 48.9, "PBEsol": 54.7, "LDA": 30.1, "HSE06": 100.4}, {"member": "n = 4 (Zn28Mg16Ca4O48)", "r²SCAN+rVV10": -18.8, "r²SCAN": 29.6, "PBEsol": 33.7, "LDA": 7.0, "HSE06": 80.9}, {"member": "n = 8 (Zn24Mg16Ca8O48)", "r²SCAN+rVV10": -42.5, "r²SCAN": 4.6, "PBEsol": 6.5, "LDA": -23.4, "HSE06": 54.7}], "agreement": {"margin": 2.0, "all methods": {"on_each_member's_sign": {"agree": 1, "disagree": 2, "too_close_to_tell": 1}, "on_each_pair's_order": {"agree": 6, "disagree": 0}}, "r²SCAN against r²SCAN+rVV10": {"on_each_member's_sign": {"agree": 1, "disagree": 2, "too_close_to_tell": 1}, "on_each_pair's_order": {"agree": 6, "disagree": 0}, "mean_difference": 48.5, "mean_absolute_difference_as_percent_of_the_mean_size": 252.1, "mean_absolute_difference_in_changes_between_members_as_percent_of_their_mean_size": 4.1}, "PBEsol against r²SCAN+rVV10": {"on_each_member's_sign": {"agree": 1, "disagree": 2, "too_close_to_tell": 1}, "on_each_pair's_order": {"agree": 6, "disagree": 0}, "mean_difference": 53.5, "mean_absolute_difference_as_percent_of_the_mean_size": 277.7, "mean_absolute_difference_in_changes_between_members_as_percent_of_their_mean_size": 14.3}, "LDA against r²SCAN+rVV10": {"on_each_member's_sign": {"agree": 2, "disagree": 1, "too_close_to_tell": 1}, "on_each_pair's_order": {"agree": 6, "disagree": 0}, "mean_difference": 27.6, "mean_absolute_difference_as_percent_of_the_mean_size": 143.5, "mean_absolute_difference_in_changes_between_members_as_percent_of_their_mean_size": 27.6}, "HSE06 against r²SCAN+rVV10": {"on_each_member's_sign": {"agree": 1, "disagree": 2, "too_close_to_tell": 1}, "on_each_pair's_order": {"agree": 6, "disagree": 0}, "mean_difference": 99.7, "mean_absolute_difference_as_percent_of_the_mean_size": 517.7, "mean_absolute_difference_in_changes_between_members_as_percent_of_their_mean_size": 6.5}}}, {"quantity": "the wurtzite phase's gap, in eV", "methods_and_checks": ["DFT, from structures that the learned potential PET-MAD proposed. Each semilocal functional has its own relaxations, and any other method is a single point on those of r²SCAN+rVV10. The gap counts a defect's level. The nearest checks against measurements follow. The HSE06 gap, against AlScN, AlBN, AlYN and ZnMgO films: 12% off on 13 values (mark 10%); the changes are 39% off; 7 of 8 go the right way. This missed our marks."], "members": [{"member": "n = 0 (Zn32Mg16O48)", "r²SCAN+rVV10": 2.03, "r²SCAN": 2.07, "PBEsol": 1.48, "LDA": 1.59, "HSE06": 3.34}, {"member": "n = 2 (Zn30Mg16Ca2O48)", "r²SCAN+rVV10": 2.13, "r²SCAN": 2.17, "PBEsol": 1.59, "LDA": 1.7, "HSE06": 3.43}, {"member": "n = 4 (Zn28Mg16Ca4O48)", "r²SCAN+rVV10": 2.2, "r²SCAN": 2.24, "PBEsol": 1.67, "LDA": 1.77, "HSE06": 3.47}, {"member": "n = 8 (Zn24Mg16Ca8O48)", "r²SCAN+rVV10": 2.44, "r²SCAN": 2.47, "PBEsol": 1.9, "LDA": 2.02, "HSE06": 3.67}], "agreement": {"margin": 0.03, "all methods": {"on_each_member's_sign": {"agree": 4, "disagree": 0}, "on_each_pair's_order": {"agree": 6, "disagree": 0}}, "r²SCAN against r²SCAN+rVV10": {"on_each_member's_sign": {"agree": 4, "disagree": 0}, "on_each_pair's_order": {"agree": 6, "disagree": 0}, "mean_difference": 0.0375, "mean_absolute_difference_as_percent_of_the_mean_size": 1.7, "mean_absolute_difference_in_changes_between_members_as_percent_of_their_mean_size": 2.3}, "PBEsol against r²SCAN+rVV10": {"on_each_member's_sign": {"agree": 4, "disagree": 0}, "on_each_pair's_order": {"agree": 6, "disagree": 0}, "mean_difference": -0.54, "mean_absolute_difference_as_percent_of_the_mean_size": 24.5, "mean_absolute_difference_in_changes_between_members_as_percent_of_their_mean_size": 4.6}, "LDA against r²SCAN+rVV10": {"on_each_member's_sign": {"agree": 4, "disagree": 0}, "on_each_pair's_order": {"agree": 6, "disagree": 0}, "mean_difference": -0.43, "mean_absolute_difference_as_percent_of_the_mean_size": 19.5, "mean_absolute_difference_in_changes_between_members_as_percent_of_their_mean_size": 4.6}, "HSE06 against r²SCAN+rVV10": {"on_each_member's_sign": {"agree": 4, "disagree": 0}, "on_each_pair's_order": {"agree": 6, "disagree": 0}, "mean_difference": 1.28, "mean_absolute_difference_as_percent_of_the_mean_size": 58.1, "mean_absolute_difference_in_changes_between_members_as_percent_of_their_mean_size": 20.8}}}, {"quantity": "the barrier to uniform reversal by the layered hexagonal structure, in meV per formula unit", "methods_and_checks": ["DFT, from structures that the learned potential PET-MAD proposed. Each semilocal functional has its own relaxations, and any other method is a single point on those of r²SCAN+rVV10. A barrier is its top over the starting state, so it leaves out the larger climb from any lower structure on the way. Barriers have no measured values. The nearest checks against measurements follow, for r²SCAN+rVV10. The steepest slope of a uniform reversal's energy against its polarisation, in stress-free cells, against alloy films' coercive fields: 4.0 times as large on 9 values (mark 50%). This missed our marks. In clamped AlScN it's 6 times. Films switch by nuclei and moving walls. That slope's relative changes, against those of coercive fields: the changes are 39% off; 12 of 14 go the right way. This met our marks."], "members": [{"member": "n = 0 (Zn32Mg16O48)", "r²SCAN+rVV10": 51.2, "r²SCAN": 59.8, "PBEsol": 59.3, "LDA": 56.4, "HSE06": 70.0}, {"member": "n = 2 (Zn30Mg16Ca2O48)", "r²SCAN+rVV10": 46.0, "r²SCAN": 54.7, "PBEsol": 53.3, "LDA": 49.4, "HSE06": 64.9}, {"member": "n = 4 (Zn28Mg16Ca4O48)", "r²SCAN+rVV10": 40.5, "r²SCAN": 48.7, "PBEsol": 46.7, "LDA": 42.3, "HSE06": 58.4}, {"member": "n = 8 (Zn24Mg16Ca8O48)", "note": "Its own record lists a doubt. The free path reaches the same state as the route by the layered hexagonal structure over a lower top whose rows are also in step, so that band's barrier may be only an upper bound. The rest of the free path needn't be uniform, though.", "r²SCAN": 31.6, "PBEsol": 29.5, "LDA": 23.9, "HSE06": 40.0}]}, {"quantity": "the barrier on the lowest free path found, in meV per formula unit", "methods_and_checks": ["DFT, from structures that the learned potential PET-MAD proposed. Each semilocal functional has its own relaxations, and any other method is a single point on those of r²SCAN+rVV10. A barrier is its top over the starting state, so it leaves out the larger climb from any lower structure on the way. On a free path the rows of atoms needn't reverse in step, so its barrier depends on the cell's size. The main method is r²SCAN+rVV10. The other methods have only the saddle that is highest in the main one. Barriers have no measured values. The nearest checks against measurements follow, for r²SCAN+rVV10. The steepest slope of a uniform reversal's energy against its polarisation, in stress-free cells, against alloy films' coercive fields: 4.0 times as large on 9 values (mark 50%). This missed our marks. In clamped AlScN it's 6 times. Films switch by nuclei and moving walls. That slope's relative changes, against those of coercive fields: the changes are 39% off; 12 of 14 go the right way. This met our marks."], "members": [{"member": "n = 0 (Zn32Mg16O48)", "note": "Its rows are in step at its top.", "r²SCAN+rVV10": 51.1, "r²SCAN": 59.8, "PBEsol": 59.3, "LDA": 56.3, "HSE06": 70.0}, {"member": "n = 2 (Zn30Mg16Ca2O48)", "note": "Its rows are in step at its top.", "r²SCAN+rVV10": 45.0, "r²SCAN": 53.7, "PBEsol": 52.4, "LDA": 48.3, "HSE06": 64.1}, {"member": "n = 4 (Zn28Mg16Ca4O48)", "note": "Its rows are in step at its top.", "r²SCAN+rVV10": 38.2, "r²SCAN": 46.6, "PBEsol": 44.8, "LDA": 40.0, "HSE06": 56.6}, {"member": "n = 8 (Zn24Mg16Ca8O48)", "note": "Its rows are in step at its top.", "r²SCAN+rVV10": 19.1, "r²SCAN": 26.9, "PBEsol": 25.3, "LDA": 19.0, "HSE06": 36.0}], "agreement": {"margin": 2.0, "all methods": {"on_each_member's_sign": {"agree": 4, "disagree": 0}, "on_each_pair's_order": {"agree": 6, "disagree": 0}}, "r²SCAN against r²SCAN+rVV10": {"on_each_member's_sign": {"agree": 4, "disagree": 0}, "on_each_pair's_order": {"agree": 6, "disagree": 0}, "mean_difference": 8.4, "mean_absolute_difference_as_percent_of_the_mean_size": 21.9, "mean_absolute_difference_in_changes_between_members_as_percent_of_their_mean_size": 2.9}, "PBEsol against r²SCAN+rVV10": {"on_each_member's_sign": {"agree": 4, "disagree": 0}, "on_each_pair's_order": {"agree": 6, "disagree": 0}, "mean_difference": 7.1, "mean_absolute_difference_as_percent_of_the_mean_size": 18.5, "mean_absolute_difference_in_changes_between_members_as_percent_of_their_mean_size": 6.6}, "LDA against r²SCAN+rVV10": {"on_each_member's_sign": {"agree": 4, "disagree": 0}, "on_each_pair's_order": {"agree": 6, "disagree": 0}, "mean_difference": 2.55, "mean_absolute_difference_as_percent_of_the_mean_size": 6.8, "mean_absolute_difference_in_changes_between_members_as_percent_of_their_mean_size": 16.9}, "HSE06 against r²SCAN+rVV10": {"on_each_member's_sign": {"agree": 4, "disagree": 0}, "on_each_pair's_order": {"agree": 6, "disagree": 0}, "mean_difference": 18.3, "mean_absolute_difference_as_percent_of_the_mean_size": 47.8, "mean_absolute_difference_in_changes_between_members_as_percent_of_their_mean_size": 6.9}}}, {"quantity": "the polarisation that reverses by the layered hexagonal structure, in μC/cm²", "methods_and_checks": ["DFT, from structures that the learned potential PET-MAD proposed. Each semilocal functional has its own relaxations, and any other method is a single point on those of r²SCAN+rVV10. The nearest checks against measurements follow, for r²SCAN+rVV10. The polarisation, against the remanent one of AlScN, AlBN, AlYN, AlGdN, GaScN and ZnMgO films: 7% off on 15 values (mark 10%); the changes are 37% off; 6 of 6 go the right way. This met our marks."], "members": [{"member": "n = 0 (Zn32Mg16O48)", "r²SCAN+rVV10": 82.5, "r²SCAN": 82.2, "PBEsol": 82.6, "LDA": 84.9}, {"member": "n = 2 (Zn30Mg16Ca2O48)", "r²SCAN+rVV10": 79.9, "r²SCAN": 79.8, "PBEsol": 80.3, "LDA": 82.3}, {"member": "n = 4 (Zn28Mg16Ca4O48)", "r²SCAN+rVV10": 77.3, "r²SCAN": 77.4, "PBEsol": 77.9, "LDA": 79.7}, {"member": "n = 8 (Zn24Mg16Ca8O48)", "r²SCAN+rVV10": 70.5, "r²SCAN": 71.1, "PBEsol": 71.8, "LDA": 72.6}], "agreement": {"margin": 0.3, "all methods": {"on_each_member's_sign": {"agree": 4, "disagree": 0}, "on_each_pair's_order": {"agree": 6, "disagree": 0}}, "r²SCAN against r²SCAN+rVV10": {"on_each_member's_sign": {"agree": 4, "disagree": 0}, "on_each_pair's_order": {"agree": 6, "disagree": 0}, "mean_difference": 0.075, "mean_absolute_difference_as_percent_of_the_mean_size": 0.4, "mean_absolute_difference_in_changes_between_members_as_percent_of_their_mean_size": 7.5}, "PBEsol against r²SCAN+rVV10": {"on_each_member's_sign": {"agree": 4, "disagree": 0}, "on_each_pair's_order": {"agree": 6, "disagree": 0}, "mean_difference": 0.6, "mean_absolute_difference_as_percent_of_the_mean_size": 0.8, "mean_absolute_difference_in_changes_between_members_as_percent_of_their_mean_size": 9.8}, "LDA against r²SCAN+rVV10": {"on_each_member's_sign": {"agree": 4, "disagree": 0}, "on_each_pair's_order": {"agree": 6, "disagree": 0}, "mean_difference": 2.32, "mean_absolute_difference_as_percent_of_the_mean_size": 3.0, "mean_absolute_difference_in_changes_between_members_as_percent_of_their_mean_size": 2.3}}}]}